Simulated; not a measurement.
{"formula": "BaSrCu2As2", "space_group": "P-3m1", "property": "optical response and colour of a metal", "method": {"name": "r²SCAN", "program": "dft", "known_error": "In our tests on 21 metals, its reflectance near 633 nm missed the measured one by 4 percentage points in the median, but by 19 to 28 in copper, TiN and AuAl₂, and in an earlier test by 38 in VN."}, "notes": ["The spectrum is that of independent particles, without local fields or spin–orbit coupling. The free electrons' damping isn't calculated, but taken as 0.1 eV. The transitions between bands are smeared by 0.1 eV, and their lifetimes, which would smooth peaks and dips, are left out.", "A reflectance is a flat surface's at normal incidence, and the colour is that of its mirror reflection in daylight. They and ε are means over polarisations. The film is free-standing and has that mean ε, and the sunlight is AM1.5G. The sphere is far smaller than the wavelength, and a value for a range is a mean over photon energy.", "r²SCAN puts the filled d bands of Cu too high, so any transitions from them begin too low, in a true metal by some tenths of an eV."], "caution": "Some of these results are doubtful; see the notes after them.", "values": {"unscreened_plasma_energy_of_free_electrons_eV": null, "polarisation_of_plasmon_and_onset": "none, as they are those of the mean ε", "lowest_plasmon_eV": null, "interband_onset_eV": null, "reflectance_percent": {"450 nm": 44, "550 nm": 42, "633 nm": 42, "650 nm": 42}, "permittivity_at_633_nm": {"ε1": 14, "ε2": 13}, "interband_ε2": {"0.5 eV": 0.18, "0.75 eV": 0.18, "1 eV": 0.22, "1.25 eV": 1.2, "1.5 eV": 5.9, "2 eV": 13, "3 eV": 9.8, "5 eV": 5.4}, "colour_CIELAB": {"L*": 71, "a*": -1, "b*": -1, "C*": 1}, "sunlight_absorbed_by_an_opaque_piece_percent": 62, "daylight_through_a_10_nm_film_percent": 30, "width_of_hyperbolic_range_eV": 0.0, "absorption_of_a_small_sphere_in_water_um2_per_um3": {"400 to 700 nm": 12, "700 to 1350 nm": 1.1}, "mean_interband_ε2_from_800_to_2500_nm": 1.3}, "structure": {"cell": {"a": 4.289, "c": 8.913}, "sites": [["Ba", "1a", 0, 0, 0], ["Sr", "1b", 0, 0, 0.5], ["Cu", "2d", "1/3", "2/3", 0.2628], ["As", "2d", "1/3", "2/3", 0.7385]], "relaxed_in": "r²SCAN", "starting_structure": "a calculated one from the Open Quantum Materials Database"}, "ground_state": {"method": "r²SCAN", "program": "dft", "energy_above_hull_meV_per_atom": 1, "magnetic_order": "none"}, "notes_on_the_results": {"notes": ["In this method it is a semimetal, whose few free carriers depend on how the Fermi level is smeared. Their plasma energy comes out about 0.8 eV (0.9 across c and 0.4 along c), which is too rough to count as a value, and the plasmon gets none either.", "Up to 8 eV, the mean ε₂ of the transitions between bands has local peaks of 15 at 2.5 eV, 9.9 at 4.0 eV and 8.3 at 5.9 eV. It is already over 1 at 0.3 eV, the lowest energy that is looked at, so no onset is given. But it falls under 1 higher up. Counting only energies below 5 eV, it stays there longest from 0.38 eV, and that stretch ends at 1.23 eV.", "At 633 nm, by axis, ε is 14 + 17i across c and 14 + 5.2i along c. Depending on the polarisation, it reflects 46% across c and 36% along c, a contrast of 10 points.", "The absorption of a small sphere of it in water has no strong, clear peak between 0.5 and 5 eV, but rises to 59 μm² per μm³ by 5 eV. The sphere's plasmon needs ε₁ near −3.5 and a small ε₂.", "From 6.83 eV to 7.62 eV, ε₁ is negative for one polarisation and positive for another, and that is the widest of several such stretches. But to count as hyperbolic it has to be larger in size than ε₂ in both, and no such range is 0.05 eV wide. Within that stretch it comes nearest at 7.31 eV, where ε is −1.0 + 4.8i across c and 1.1 + 4.9i along c.", "The remaining notes are on the crystal's structure and ground state.", "The ground state's bands, in r²SCAN, touch or overlap only slightly, and that functional can close a real gap."]}, "run_times": {"this_property": ["r²SCAN single point with independent-particle optics (6 atoms, 500 k-points, 96 bands, k·p interpolation between the k-points): 54 s on 4 vCPUs (AMD EPYC)."]}}